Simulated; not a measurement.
{"formula": "Pd7InP2", "space_group": "I4/mmm", "property": "orbital make-up of the electronic states", "method": {"name": "r²SCAN, with Löwdin's projections of the states", "program": "our DFT code", "known_error": "In our tests on 61 crystals, our DFT code and VASP agreed within 0.05 eV on a centre and 1 point on a share nine times in ten, but another choice of orbitals often changes a share by 10 to 60% of itself, and typically moves a centre by 0.1 eV, or by 0.3 for an early metal's d and 0.7 for a metal's p."}, "notes": ["Our DFT code projects the states on free atoms' orbitals, made orthogonal by Löwdin's method, and our own script averages over energy, so counts and shares are approximate.", "A shell's centre is the mean energy of the middle 80% of its filled states, over all its element's atoms, and its marks are the means around their 10% and 90% points. Its count includes its share of the bonds, so a formally empty shell has one too.", "Energies are from the Fermi level, and states are counted down to −12 eV, or −17 for In 5s, In 5p and P 3p. A shell may have gaps between its marks, so its centre is a mean and needn't be a level. Weight in a distant band can pull a mark far out, and the centre too.", "Densities of states are of both spins, and are converged to about 5%, except beside narrow peaks and in dips. Those at the Fermi level are averaged over about 0.1 eV, so beside a steep edge they take in its tail.", "The rest of the states lies in shells that aren't named, such as most elements' outer s, or in no orbital, as between the atoms. Most metals' empty p shells aren't projected on, so their neighbours' counts and shares take in part of that weight.", "These states are calculated without spin–orbit coupling, which would split In 5p."], "structure": {"cell": {"a": 3.97, "c": 19.644}, "sites": [["Pd", "2a", 0, 0, 0], ["Pd", "4d", 0, 0.5, 0.25], ["Pd", "8g", 0, 0.5, 0.1063], ["In", "2b", 0, 0, 0.5], ["P", "4e", 0, 0, 0.1726]], "relaxed_in": "r²SCAN", "starting_structure": "a calculated one from the Alexandria database"}, "values": {"filled_shells": {"Pd 4d": {"electrons_per_atom": 9.2, "centre_eV": -3.43, "lower_mark_eV": -5.7, "upper_mark_eV": -1.7}, "In 5s": {"electrons_per_atom": 1.2, "centre_eV": -6.19, "lower_mark_eV": -8.1, "upper_mark_eV": -1.2}, "In 5p": {"electrons_per_atom": 2.0, "centre_eV": -3.77, "lower_mark_eV": -6.1, "upper_mark_eV": -1.0}, "P 3p": {"electrons_per_atom": 3.5, "centre_eV": -5.43, "lower_mark_eV": -7.1, "upper_mark_eV": -1.0}}, "states_at_the_fermi_level_per_eV_per_atom": 0.4, "mean_states_per_eV_per_atom_in_ranges_from_the_fermi_level": {"−1.5 to 0 eV": 0.46, "−0.3 to 0 eV": 0.35, "0 to 0.3 eV": 0.39, "0 to 1.5 eV": 0.39}, "shares_at_the_fermi_level_percent": {"Pd 4d": 53, "P 3p": 27, "In 5p": 4, "In 5s": 2, "the rest": 13}, "states_at_the_fermi_level_per_eV_per_atom_of_its_element": {"Pd 4d": 0.3, "In 5s": 0.097, "In 5p": 0.17, "P 3p": 0.54}}, "ground_state": {"method": "r²SCAN", "program": "our DFT code", "energy_above_hull_meV_per_atom": 22, "magnetic_order": "none"}, "notes_on_the_results": {"notes": ["Within 1.5 eV of the Fermi level the density of states, per eV and atom and averaged over about 0.1 eV, is highest (0.86) at the lower end of that range. Within 1.5 eV of the Fermi level it is lowest (0.27) at −0.75 eV."]}, "run_times": {"this_property": ["Our DFT code, r²SCAN single point with density of states (10 atoms, 9×9×9 k-mesh, 17×17×17 k-mesh for the density of states): 30 s on 16 vCPUs (AMD EPYC)."]}}